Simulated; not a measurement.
{"formula": "KNa2MgH5", "space_group": "Immm", "property": "refractive index and optical absorption", "method": {"name": "r²SCAN by independent particles, moved to HSE06's gap, without excitons, local fields, phonons or spin–orbit coupling", "program": "dft", "known_error": "In our tests on 54 crystals with direct gaps over 1.2 eV, it missed the refractive index measured below the gap by 3% on average, while Abbe numbers were about a quarter too high, and absorption near the edge was often only half the measured."}, "notes": ["The onsets share the error of HSE06's gap. In our tests on 150 semiconductors to which it gave 1 to 4 eV, HSE06 missed the measured gap by 0.3 eV on average, and was up to about 1 eV too narrow in ionic ones.", "Coordinates of k are in the reciprocal axes of the conventional cell.", "The remaining notes are on the crystal's structure and ground state.", "The gap in r²SCAN is typically 20 to 30% too narrow, by our tests."], "structure": {"cell": {"a": 3.821, "b": 5.875, "c": 11.141}, "sites": [["K", "2a", 0, 0, 0], ["Na", "4j", 0.5, 0, 0.2839], ["Mg", "2c", 0.5, 0.5, 0], ["H", "2d", 0.5, 0, 0.5], ["H", "8l", 0, 0.2318, 0.3689]], "relaxed_in": "r²SCAN", "starting_structure": "a calculated one from the Alexandria database"}, "values": {"refractive_index_at_long_wavelengths": 1.69, "electronic_permittivity": 2.85, "refractive_index_at_589_nm": 1.73, "refractive_index_at_589_nm_by_polarisation": {"along a": 1.74, "along b": 1.73, "along c": 1.74}, "birefringence_at_long_wavelengths": 0.009, "birefringence_at_589_nm": 0.011, "abbe_number": 22, "onset_of_direct_absorption_at_1_per_μm_eV": 5.07, "onset_above_band_gap_eV": 1.14, "onset_of_direct_absorption_at_10_per_μm_eV": 5.41, "direct_absorption_at_589_nm_per_μm": 0, "efficiency_of_an_ideal_solar_cell_0.5_μm_thick_by_direct_absorption_percent": 0.0}, "ground_state": {"method": "r²SCAN", "program": "dft", "energy_above_hull_meV_per_atom": 24, "magnetic_order": "none"}, "notes_on_the_results": {"notes": ["Every transition is moved up by 0.50 eV, which makes the least direct gap 4.48 eV, as in HSE06. The band gap in HSE06 is 3.92 eV, and without phonons nothing is absorbed between the two.", "The transition across r²SCAN's least direct gap, at a point near k = (0.39, 0, 0), is forbidden or nearly so: its Kane energy 2|p|²/m is under 0.01 eV. The first transition at that point whose mean Kane energy is 1 eV or more lies 1.43 eV higher.", "Direct absorption that is under 1 per μm, but can still matter in a thick piece, begins at the least direct gap of 4.48 eV.", "Some polarisation reaches 1 per μm at 4.97 eV, and at 5.13 eV all of them do, a spread of 0.16 eV. By axis, it is first reached at 5.13 eV along a, 5.06 eV along b and 4.97 eV along c.", "Up to 11 eV, the mean ε₂, smoothed by 0.1 eV, has a peak of 5.8 at 7.2 eV."]}, "run_times": {"this_property": ["HSE06 single point with band energies (9 atoms, 48 k-points, bands at 6 k-points): 8 s on 16 vCPUs (Intel Xeon).", "r²SCAN single point with independent-particle optics (9 atoms, 128 k-points, 49 bands, k·p interpolation between the k-points): 33 s on 4 vCPUs (Intel Xeon).", "r²SCAN single point with independent-particle optics (9 atoms, 128 k-points, 1 k-point for the optics, 17 empty bands): 10 s on 4 vCPUs (Intel Xeon).", "Together these used 5.0 vCPU-minutes."]}}